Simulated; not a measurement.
{"formula": "AcOF", "space_group": "R-3m", "property": "effective masses", "method": {"name": "r²SCAN without spin–orbit coupling or phonons, as the bare bands' conductivity masses, averaged over each edge's carriers at 300 K", "program": "The DFT code and BoltzTraP2 26.3.1", "known_error": "In our tests against HSE06 with spin–orbit coupling, r²SCAN's mean masses were 8% off for the electrons of 12 semiconductors and 13% off for the holes of nine, which were mostly too light."}, "notes": ["A carrier's mass is the harmonic mean over directions.", "The distance to the next band is the least at one k-point, among the states within 0.1 eV of the edge.", "Spin–orbit coupling on its heavy atoms can change the masses markedly.", "Values are capped at 50 mₑ. A heavier mass is only rough, and the interpolation's noise can make it far too light.", "Coordinates of k are in the reciprocal axes of the conventional cell.", "The remaining notes are on the crystal's structure and ground state.", "The gap in r²SCAN is typically 20 to 30% too narrow, by our tests."], "structure": {"cell": {"a": 4.198, "c": 20.951}, "sites": [["Ac", "6c", 0, 0, 0.2423], ["O", "6c", 0, 0, 0.1229], ["F", "6c", 0, 0, 0.3707]], "relaxed_in": "r²SCAN", "starting_structure": "a calculated one from the Open Quantum Materials Database"}, "values": {"electron_mass_mₑ": 0.4, "electron_masses_by_direction_mₑ": {"in the ab plane": 0.38, "along c": 0.44}, "electron_density_of_states_mass_mₑ": 0.39, "effective_density_of_conduction_states_at_300_K_per_cm3": 6.2e+18, "conduction_bottom_at": "Γ", "distance_to_the_next_conduction_band_eV": 1.81, "hole_mass_mₑ": 2.1, "hole_masses_by_direction_mₑ": {"in the ab plane": 1.4, "along c": "over 50"}, "hole_density_of_states_mass_mₑ": 6.6, "effective_density_of_valence_states_at_300_K_per_cm3": 4.2e+20, "valence_top_at": "near k = (0.33, 0.33, 0.5)", "distance_to_the_next_valence_band_eV": 0.59}, "ground_state": {"method": "r²SCAN", "program": "dft", "energy_above_hull_meV_per_atom": 0, "magnetic_order": "none"}, "notes_on_the_results": {"notes": ["Holes, whose edge lies at a point near k = (0.33, 0.33, 0.5): 1.39 mₑ in the ab plane and 1100 along c, with a harmonic mean of 2.08. Their density-of-states mass, with all bands and valleys, is 6.59 mₑ. At the edge's own wavevector, the next band lies 0.92 eV lower. Among the states within 0.1 eV of the edge, that vertical distance falls to about 0.59 eV."]}, "run_times": {"this_property": ["r²SCAN single point with band energies, 7 runs (6 atoms, 108 k-points): from 5 s (bands at 1 k-point) to 20 s (bands at 320 k-points) on 4 vCPUs (Intel Xeon), summing to 96 s.", "BoltzTraP2, band interpolation and Boltzmann transport (6 atoms, 2 bands, 490 irreducible k-points): 26 s on 4 vCPUs (AMD EPYC).", "Together these used 8.1 vCPU-minutes."]}}